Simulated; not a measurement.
{"material": "amorphous Hf₄₇La₃₂Zr₂₁ oxide", "family": "amorphous high-κ oxides", "design": {"base": "Hf", "second": "La", "second_percent": 32, "third": "Zr", "third_percent": 21, "fourth": null, "fourth_percent": 0, "nitrogen": 0}, "nominal_atomic_percent": {"Hf": 16.55, "La": 11.27, "O": 64.79, "Zr": 7.39}, "method": "One cell of this glass, which learned potentials quenched from the melt and DFT then relaxed. One cell's values scatter about the glass's. Springs kept the hot anions from pairing. So fast a quench leaves more disorder than a real glass has, and the composition may really crystallise or unmix. VASP then calculated the cells in r²SCAN+rVV10 at one k-point, without spin. A cell counts as relaxed if no force is over 0.15 eV/Å. A learned potential proposes how the ions follow a strain or a field, and directions in which it slides are pinned. That can leave one cell's modulus a fifth too high. The moduli are Voigt's averages, an upper bound. Neighbours are counted within 1.32 times the cation's usual distance to its three nearest anions, and their means are over the cations. The mean bond length averages each kind of bond's median. The formation energy is from the elements' crystals and molecules, whose runs had their own cutoff and k-meshes, with no correction. The electrons' responses are plain r²SCAN's. The spectrum is of independent electrons on a finer mesh, with the empty bands raised by HSE06's shift. Tauc's line is fitted where α is 30,000 to 200,000 per cm, and no gap is given where it ends well below the cells' lowest transitions. The index is at 633 nm, from ε∞ in a finite field, with that spectrum's dispersion.", "check_against_measurements": {"summary": "Against measurements on dense films and bulk glasses of oxides and oxynitrides, this method's mean error, and its root-mean-square error in a change, were: density 1% low and 5% (45 cases); Young's modulus 18% low and 21% (29 cases); index 1% high and 3% (34 cases); dielectric constant κ 3% low and 37% (76 cases); Tauc gap 13% low and 23% (31 cases, and 1 with no value). Over amorphous materials of all sorts, they were 1% high and 2% for 50 bond lengths, and 1% high and 13% for 53 coordination numbers. No formation energy or thermal conductivity was compared.", "properties": {"density": {"bar": "met", "least_change_taken_as_resolved": "12%"}, "Young's modulus": {"bar": "missed, with an error in a change of 21% (23% among films), against a bar of 11% and 64% for predicting no change", "least_change_taken_as_resolved": "26%"}, "refractive index": {"bar": "missed, with an error in a change of 4.1% among films, against a bar of 3.5% and 19% for predicting no change", "least_change_taken_as_resolved": "7%"}, "dielectric constant κ": {"bar": "missed, with an error in a change of 37% (45% among films), against a bar of 15% and 90% for predicting no change", "least_change_taken_as_resolved": "57%"}, "Tauc gap": {"bar": "missed, with an error in a change of 23%, against a bar of 9% and 39% for predicting no change", "least_change_taken_as_resolved": "26%"}, "mean bond length": {"bar": "missed, with an error in a change of 2.7% among films, against a bar of 2% and 22% for predicting no change", "least_change_taken_as_resolved": "4%"}, "mean coordination number": {"bar": "missed, with an error in a change of 13% (15% among films), against a bar of 10% and 69% for predicting no change", "least_change_taken_as_resolved": "17%"}}}, "known_limit": "In the comparison with measurements, five of nine films with much La or Zr had a calculated κ of 1.6 to 1.8 times the measured one, though two of LaLuO₃ had a third too little. So a rise in κ that comes from adding either may not be real.", "atoms_in_the_cell": {"Hf": 16, "La": 10, "O": 63, "Zr": 8}, "density_g_per_cm3": 7.505, "youngs_modulus_gpa": 121.871, "mean_coordination": 6.471, "mean_bond_length_angstrom": 2.23, "formation_energy_ev_per_atom": -3.738, "bulk_modulus_gpa": 126.015, "shear_modulus_gpa": 45.515, "failures": [], "structure_from_the_learned_potential": {"cubic_cell_side_angstrom": 11.003, "positions_angstrom": {"Hf": [[5.501, 6.506, 7.113], [3.514, 4.788, 10.032], [1.656, 10.418, 1.613], [5.648, 6.116, 1.998], [1.29, 2.877, 7.32], [7.197, 5.174, 9.56], [9.117, 10.724, 0.818], [6.534, 2.048, 0.088], [9.326, 1.864, 9.365], [5.073, 3.722, 5.066], [1.585, 10.699, 7.117], [0.592, 5.359, 4.304], [6.101, 0.69, 7.692], [7.806, 3.713, 2.5], [10.789, 3.045, 1.552], [6.278, 8.826, 4.971]], "La": [[4.026, 0.47, 4.877], [3.416, 8.488, 9.916], [10.419, 8.73, 4.375], [10.711, 8.716, 9.406], [3.153, 3.613, 2.193], [8.509, 3.307, 6.046], [9.032, 6.607, 7.026], [8.893, 6.864, 1.262], [3.034, 8.11, 3.976], [0.225, 1.377, 4.313]], "O": [[6.196, 3.728, 1.207], [2.001, 1.472, 5.986], [6.624, 7.398, 8.716], [9.713, 8.759, 7.216], [9.152, 5.807, 9.342], [3.453, 2.936, 10.799], [0.433, 6.457, 8.063], [6.001, 10.664, 3.695], [10.974, 10.563, 5.885], [7.848, 0.56, 10.36], [7.559, 9.898, 1.849], [7.092, 7.304, 5.97], [7.48, 5.717, 2.798], [6.868, 6.247, 0.269], [5.498, 1.914, 9.266], [8.612, 8.96, 10.596], [10.845, 6.782, 2.843], [10.035, 1.613, 0.282], [7.846, 3.285, 9.925], [5.668, 10.303, 6.193], [1.708, 9.323, 8.55], [9.816, 5.301, 5.239], [8.237, 9.546, 4.814], [7.578, 1.601, 1.862], [5.203, 5.094, 9.15], [1.153, 9.706, 3.456], [10.839, 6.827, 0.04], [3.925, 5.614, 0.885], [7.17, 5.045, 7.416], [2.767, 10.607, 10.918], [3.794, 2.622, 4.101], [1.334, 7.035, 5.412], [8.052, 1.563, 7.721], [1.05, 4.367, 0.542], [9.497, 2.702, 3.211], [8.701, 1.035, 5.268], [4.873, 4.957, 3.421], [10.617, 2.501, 6.384], [1.267, 1.391, 1.993], [2.314, 8.296, 1.283], [10.284, 0.219, 8.517], [2.131, 6.354, 10.211], [2.276, 5.903, 3.063], [0.887, 3.67, 3.232], [9.322, 4.417, 1.226], [10.95, 9.885, 0.563], [5.472, 7.998, 2.922], [5.462, 8.831, 0.121], [1.568, 4.43, 5.961], [9.746, 10.857, 2.829], [4.301, 5.051, 6.337], [10.733, 3.308, 8.916], [5.114, 0.738, 0.696], [4.664, 7.701, 5.586], [2.748, 9.813, 5.881], [2.264, 1.301, 8.464], [3.684, 7.044, 8.012], [2.115, 4.43, 8.519], [4.944, 10.44, 8.974], [7.48, 10.115, 7.982], [5.424, 2.043, 6.3], [6.95, 3.319, 4.323], [3.59, 10.265, 2.688]], "Zr": [[5.416, 9.995, 1.783], [6.844, 9.138, 9.625], [1.514, 6.519, 1.271], [2.188, 6.097, 7.054], [3.709, 1.053, 9.936], [0.198, 5.231, 9.685], [7.927, 0.374, 3.546], [9.105, 10.728, 6.876]]}}, "structure_relaxed_by_dft": {"cubic_cell_side_angstrom": 10.98, "positions_angstrom": {"Hf": [[5.498, 6.48, 7.111], [3.517, 4.787, 10.006], [1.651, 10.394, 1.611], [5.638, 6.106, 1.986], [1.287, 2.882, 7.31], [7.192, 5.153, 9.536], [9.098, 10.702, 0.818], [6.524, 2.042, 0.077], [9.323, 1.851, 9.336], [5.057, 3.716, 5.05], [1.562, 10.691, 7.116], [0.594, 5.34, 4.299], [6.09, 0.695, 7.679], [7.799, 3.707, 2.478], [10.774, 3.034, 1.539], [6.253, 8.802, 4.968]], "La": [[4.009, 0.471, 4.866], [3.407, 8.467, 9.905], [10.407, 8.694, 4.392], [10.692, 8.697, 9.385], [3.143, 3.612, 2.182], [8.467, 3.296, 6.027], [9.015, 6.586, 7.014], [8.874, 6.854, 1.246], [3.014, 8.09, 3.964], [0.222, 1.364, 4.3]], "O": [[6.184, 3.73, 1.191], [1.997, 1.471, 5.982], [6.629, 7.367, 8.699], [9.7, 8.727, 7.191], [9.134, 5.797, 9.322], [3.465, 2.939, 10.783], [0.436, 6.442, 8.039], [5.981, 10.642, 3.695], [10.944, 10.532, 5.871], [7.833, 0.552, 10.325], [7.533, 9.875, 1.854], [7.07, 7.284, 5.963], [7.471, 5.714, 2.788], [6.85, 6.231, 0.261], [5.486, 1.923, 9.242], [8.592, 8.937, 10.588], [10.832, 6.775, 2.831], [10.019, 1.603, 0.269], [7.846, 3.265, 9.898], [5.65, 10.291, 6.189], [1.709, 9.307, 8.54], [9.786, 5.289, 5.213], [8.215, 9.536, 4.829], [7.579, 1.594, 1.835], [5.202, 5.078, 9.114], [1.136, 9.705, 3.457], [10.817, 6.819, 0.034], [3.917, 5.627, 0.868], [7.158, 5.016, 7.389], [2.764, 10.588, 10.908], [3.779, 2.616, 4.091], [1.318, 7.028, 5.399], [8.037, 1.548, 7.705], [1.064, 4.362, 0.552], [9.471, 2.68, 3.182], [8.692, 1.037, 5.249], [4.869, 4.951, 3.412], [10.591, 2.512, 6.371], [1.255, 1.391, 1.98], [2.32, 8.281, 1.295], [10.283, 0.213, 8.479], [2.118, 6.347, 10.19], [2.272, 5.872, 3.062], [0.87, 3.646, 3.232], [9.303, 4.402, 1.2], [10.934, 9.873, 0.554], [5.452, 7.985, 2.932], [5.445, 8.786, 0.136], [1.569, 4.424, 5.942], [9.722, 10.817, 2.824], [4.274, 5.046, 6.325], [10.712, 3.306, 8.901], [5.109, 0.731, 0.696], [4.64, 7.702, 5.594], [2.721, 9.804, 5.867], [2.249, 1.307, 8.462], [3.694, 7.022, 8.022], [2.12, 4.426, 8.501], [4.936, 10.422, 8.971], [7.457, 10.08, 7.965], [5.416, 2.052, 6.288], [6.928, 3.306, 4.294], [3.57, 10.258, 2.702]], "Zr": [[5.392, 9.97, 1.784], [6.824, 9.115, 9.613], [1.505, 6.505, 1.27], [2.208, 6.087, 7.029], [3.696, 1.058, 9.92], [0.203, 5.227, 9.658], [7.905, 0.378, 3.534], [9.07, 10.695, 6.845]]}}, "run_times": ["melt and quench on the learned potential PET-MAD-S 1.6 (with VASP's single points, to correct its pressure), 6 runs (97 to 102 atoms): 8,761 to 9,878 s each on 4 vCPUs (AMD EPYC).", "r²SCAN+rVV10 relaxation in VASP, 6 runs (97 to 102 atoms): 605 to 1,411 s each on 16 vCPUs (AMD EPYC, Intel Xeon).", "r²SCAN response to a field in VASP, 4 runs (97 to 102 atoms): 1,851 to 4,031 s each on 16 vCPUs (AMD EPYC, Intel Xeon).", "r²SCAN+rVV10 force constants in VASP, 4 runs (97 to 102 atoms): 810 to 1,510 s each on 16 vCPUs (AMD EPYC, Intel Xeon).", "r²SCAN+rVV10 elastic constants in VASP, 6 runs (97 to 102 atoms): 799 to 3,942 s each on 16 vCPUs (AMD EPYC, Intel Xeon).", "HSE06 levels in VASP, 4 runs (97 to 102 atoms): 253 to 614 s each on 16 vCPUs (AMD EPYC, Intel Xeon).", "r²SCAN optical spectrum in VASP, 4 runs (97 to 102 atoms): 881 to 1,941 s each on 16 vCPUs (AMD EPYC, Intel Xeon)."]}